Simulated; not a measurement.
{"formula": "Ce2Mo2C3", "space_group": "C2/m", "property": "relaxed structure and formation energy", "method": {"name": "r²SCAN", "program": "dft", "known_error": "On alloys and other crystals with few anions or none in our tests, it missed measured formation enthalpies by 0.05 eV per atom and volumes by 1.5% on average."}, "notes": ["A learned potential took the relaxation's first steps, and DFT finished it. No distortion of lower symmetry was looked for, except any that an order of spins or orbitals brings, so the crystal may be unstable against one.", "The hull is built from a list of measured and predicted phases of these elements, in the same method. Most of those were relaxed by a learned potential and then loosely by DFT, which in a few left the potential's cell as it was.", "In our tests the cohesive energies of 22 transition metals missed by 0.4 eV per atom on average, and a compound carries its elements' errors in proportion.", "The states at the Fermi level are averaged over about 0.1 eV.", "A label such as C1 counts that element's sites, in the structure's order.", "r²SCAN leaves the 4f electron of trivalent Ce at the Fermi level, which can make an insulator a metal. A partly filled 4f shell has several states in r²SCAN, and a calculation can end in one that is up to 0.1 eV per atom above the lowest."], "caution": "Some of these results are doubtful; see the notes after them.", "structure": {"cell": {"a": 12.16, "b": 3.352, "c": 5.765, "beta": 115.28}, "sites": [["Ce", "4i", 0.3964, 0, 0.196], ["Mo", "4i", 0.1592, 0, 0.3244], ["C", "2a", 0, 0, 0], ["C", "4i", 0.2524, 0, 0.7387]], "relaxed_in": "r²SCAN", "before_relaxation": {"source": "a calculated one from the Materials Project", "space_group": "C2/m", "cell": {"a": 12.157, "b": 3.357, "c": 5.757, "beta": 115.24}, "sites": [["Ce", "4i", 0.3967, 0, 0.1966], ["Mo", "4i", 0.1593, 0, 0.324], ["C", "2a", 0, 0, 0], ["C", "4i", 0.2524, 0, 0.7384]]}}, "values": {"formation_energy_eV_per_atom": -0.361, "energy_above_hull_meV_per_atom": 0, "cohesive_energy_eV_per_atom": 6.37, "band_gap_eV": 0.0, "states_at_fermi_level_per_eV_per_atom": 0.66, "unenhanced_sommerfeld_coefficient_mJ_per_K2_per_mol_of_atoms": 1.55, "density_g_per_cm3": 7.94, "volume_Å3_per_atom": 15.18, "magnetic_order": "none", "dimensions_of_bonding": 3, "is_polar": false, "nearest_neighbours_Å": {"Mo–C": 2.04, "Ce–C": 2.46}, "neighbours": {"Ce": "5 C (1 at 2.46, 2 at 2.61 and 2 at 2.62 Å), 7 Mo at 3.25 to 3.54 Å and 5 Ce (1 at 3.33, 2 at 3.35 and 2 at 3.70 Å)", "Mo": "4 C (1 at 2.04, 2 at 2.10 and 1 at 2.16 Å), 4 Mo (2 at 2.82 and 2 at 3.35 Å) and 7 Ce at 3.25 to 3.54 Å", "C1": "2 Mo at 2.04 Å (180° apart) and 4 Ce at 2.62 Å", "C2": "3 Mo (2 at 2.10 and 1 at 2.16 Å) and 3 Ce (1 at 2.46 and 2 at 2.61 Å)"}, "lowest_mixture_of_other_formulas": [{"formula": "Ce2MoC2", "space_group": "P4_2/mnm", "share_of_atoms": 0.536, "formation_energy_eV_per_atom": -0.339, "structure_is_by_analogy": true}, {"formula": "CeMo4C4", "space_group": "I4/m", "share_of_atoms": 0.321, "formation_energy_eV_per_atom": -0.281, "structure_is_by_analogy": true}, {"formula": "CeMoC2", "space_group": "Pnma", "share_of_atoms": 0.143, "formation_energy_eV_per_atom": -0.335, "structure_is_by_analogy": true}], "energy_above_that_mixture_meV_per_atom": -41}, "notes_on_the_results": {"notes": ["Through its 5 C, Ce shares edges with 5 Ce and 3 Mo, and corners with 2 Ce (Ce–C–Ce 180°) and 7 Mo. Through its 4 C, Mo shares edges with 3 Ce and 2 Mo, and corners with 7 Ce and 3 Mo (Mo–C–Mo 106 to 180°).", "The formation energy is relative to fcc Ce, bcc Mo and graphite.", "Learned potentials relaxed some other structures of this formula and put them higher, and DFT didn't calculate them, so one may still be lower. The nearest is in space group P2_1/c, and is estimated to lie about 55 meV per atom higher.", "The relaxed crystal is itself among the listed phases, one from the Materials Project, and the Materials Project or the COD lists a sample in its space group.", "No lower state came from starting with parallel or opposed spins."]}, "run_times": {"relaxation_and_ground_state": ["r²SCAN single point, 14 runs: from 21 s (7 atoms, 432 k-points, light settings) to 11 min (14 atoms, 192 k-points, spin-polarised, light settings) on 4 vCPUs, summing to 41 min.", "r²SCAN relaxation (7 atoms, 384 k-points, 8 steps): 3.9 min on 4 vCPUs (Intel Xeon Platinum 8175M).", "r²SCAN single point with band energies (7 atoms, 432 k-points, bands at 516 k-points): 43 s on 4 vCPUs (AMD EPYC 9R45).", "Together these used 3.1 vCPU-hours."]}}